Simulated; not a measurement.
{"material": "amorphous Ga₀.₉Sc₀.₁O₀.₉₁N₀.₃₉ on 4H-SiC", "family": "amorphous insulators on GaN and silicon carbide", "design": {"channel": "4H-SiC", "host": "Ga", "guest": "Sc", "share": 0.1, "nitrogen": 0.3}, "what": "one periodic stack of amorphous Ga₀.₉Sc₀.₁O₀.₉₁N₀.₃₉ and 4H-SiC(0001), with two interfaces", "formula": "Ga46Sc5C120H24N23O54Si120", "method": "Quenched from the melt with the learned potential PET-MAD, and partly relaxed in r²SCAN with the channel's inner planes held. The barriers use this stack's line-up, HSE06 edges for the channel, and dielectric-dependent PBE0 edges for the vibrating glass. The channel is two mirrored halves, whose backs are capped with hydrogen and face each other across a gap.", "check_against_measurements": {"summary": "Barriers for holes were compared with 18 photoemission values from three groups, mostly of simple oxides on GaN. A change of insulator within one group's values was 0.63 eV off, against 1.03 eV for predicting no change, but among the metal oxides alone it was hardly better than predicting no change. Barriers for electrons failed the same check (1.6 eV off, no better than no change), and oxynitrides, the interface's own dipole and the other properties are unchecked.", "properties": {"barrier for holes": {"bar": "missed, with an error in a change of 0.63 eV, where 0.5 was allowed and predicting no change gives 1.03", "least_change_taken_as_resolved": "0.65 eV"}}, "failed": {"barrier for electrons": "an error in a change of 1.63 eV, against a bar of 0.50 and 1.60 for predicting no change"}}, "known_limit": "Against 12 measured cases on GaN and SiC, ten of this method's conduction edges were within about 0.8 eV, as often high as low. MgO's was about 3 eV too low, and that of an oxide of Al and Ti 1.5 eV too high. So a change in the barrier for electrons between insulators was no better than predicting none.", "caveats": ["By our own rule, a cell is partly crystallised if its cations' strongest Bragg peak is over half a perfect crystal's. Glassy ones have 0.15 to 0.4 of it, and some lie between.", "The hybrid's gaps of these glasses can miss those of real films by about 2 eV either way. Silica's is 9.9 eV against a measured 8.9 (Afanas'ev and Stesmans, 2000), and MgO's barriers on GaN are 2.3 eV for holes and 0.1 for electrons, against a measured 1.2 and 2.8 (Supardan and colleagues, 2019)."], "quench_ps": 13.8, "partly_crystallised": false, "strongest_bragg_peak_of_the_cations": 0.307, "barriers_ev": {"electrons": -0.859, "holes": 1.299}, "r2scan_gap_at_one_k_point_ev": 1.47, "largest_force_left_ev_angstrom": 0.083, "structure_from_learned_potential": {"lattice_angstrom": [[9.228, 5.328, 0.0], [-9.228, 5.328, 0.0], [0.0, 0.0, 45.401]], "sites_fractional": [["Si", 0.9998, 0.5042, 0.604], ["Si", 0.1651, 0.8358, 0.6031], ["Si", 0.9962, 0.0042, 0.6051], ["Si", 0.1717, 0.3361, 0.6038], ["Si", 0.3372, 0.6738, 0.6051], ["Si", 0.3307, 0.1655, 0.6052], ["Si", 0.5025, 0.507, 0.6043], ["Si", 0.666, 0.8378, 0.6044], ["Si", 0.5026, 0.0075, 0.6025], ["Si", 0.6727, 0.3436, 0.6028], ["Si", 0.8341, 0.6745, 0.6025], ["Si", 0.838, 0.1747, 0.604], ["C", 0.1667, 0.6688, 0.5903], ["C", 0.3332, 0.0026, 0.5897], ["C", 0.1677, 0.1683, 0.5903], ["C", 0.3353, 0.5048, 0.5901], ["C", 0.5012, 0.8393, 0.5898], ["C", 0.4997, 0.3359, 0.5912], ["C", 0.6669, 0.6715, 0.5895], ["C", 0.8315, 0.0049, 0.5899], ["C", 0.6709, 0.1747, 0.5898], ["C", 0.8368, 0.5075, 0.5894], ["C", 0.0005, 0.8388, 0.5897], ["C", 0.0042, 0.3393, 0.5905], ["Si", 0.1666, 0.6667, 0.5485], ["Si", 0.3329, 0.0004, 0.5482], ["Si", 0.167, 0.1667, 0.5486], ["Si", 0.3337, 0.5008, 0.5486], ["Si", 0.5002, 0.8341, 0.5484], ["Si", 0.4992, 0.3334, 0.5488], ["Si", 0.6664, 0.6677, 0.5481], ["Si", 0.8328, 0.0008, 0.5486], ["Si", 0.6675, 0.1677, 0.5481], ["Si", 0.8341, 0.5013, 0.5479], ["Si", 0.0, 0.8346, 0.5483], ["Si", 0.0009, 0.3343, 0.5484], ["C", 0.1667, 0.5, 0.5344], ["C", 0.3333, 0.8333, 0.5344], ["C", 0.1667, 1.0, 0.5344], ["C", 0.3333, 0.3333, 0.5344], ["C", 0.5, 0.6667, 0.5344], ["C", 0.5, 0.1667, 0.5344], ["C", 0.6667, 0.5, 0.5344], ["C", 0.8333, 0.8333, 0.5344], ["C", 0.6667, 1.0, 0.5344], ["C", 0.8333, 0.3333, 0.5344], ["C", 0.0, 0.6667, 0.5344], ["C", 0.0, 0.1667, 0.5344], ["Si", 0.1667, 0.5, 0.4927], ["Si", 0.3333, 0.8333, 0.4927], ["Si", 0.1667, 1.0, 0.4927], ["Si", 0.3333, 0.3333, 0.4927], ["Si", 0.5, 0.6667, 0.4927], ["Si", 0.5, 0.1667, 0.4927], ["Si", 0.6667, 0.5, 0.4927], ["Si", 0.8333, 0.8333, 0.4927], ["Si", 0.6667, 1.0, 0.4927], ["Si", 0.8333, 0.3333, 0.4927], ["Si", 0.0, 0.6667, 0.4927], ["Si", 0.0, 0.1667, 0.4927], ["C", 0.1667, 0.6667, 0.4788], ["C", 0.3333, 0.0, 0.4788], ["C", 0.1667, 0.1667, 0.4788], ["C", 0.3333, 0.5, 0.4788], ["C", 0.5, 0.8333, 0.4788], ["C", 0.5, 0.3333, 0.4788], ["C", 0.6667, 0.6667, 0.4788], ["C", 0.8333, 0.0, 0.4788], ["C", 0.6667, 0.1667, 0.4788], ["C", 0.8333, 0.5, 0.4788], ["C", 0.0, 0.8333, 0.4788], ["C", 0.0, 0.3333, 0.4788], ["Si", 0.1667, 0.6667, 0.4372], ["Si", 0.3333, 0.0, 0.4372], ["Si", 0.1667, 0.1667, 0.4372], ["Si", 0.3333, 0.5, 0.4372], ["Si", 0.5, 0.8333, 0.4372], ["Si", 0.5, 0.3333, 0.4372], ["Si", 0.6667, 0.6667, 0.4372], ["Si", 0.8333, 0.0, 0.4372], ["Si", 0.6667, 0.1667, 0.4372], ["Si", 0.8333, 0.5, 0.4372], ["Si", 0.0, 0.8333, 0.4372], ["Si", 0.0, 0.3333, 0.4372], ["C", 1.0, 0.5, 0.4235], ["C", 0.1667, 0.8333, 0.4235], ["C", 0.0, 0.0, 0.4235], ["C", 0.1667, 0.3333, 0.4235], ["C", 0.3333, 0.6667, 0.4235], ["C", 0.3333, 0.1667, 0.4235], ["C", 0.5, 0.5, 0.4235], ["C", 0.6667, 0.8333, 0.4235], ["C", 0.5, 1.0, 0.4235], ["C", 0.6667, 0.3333, 0.4235], ["C", 0.8333, 0.6667, 0.4235], ["C", 0.8333, 0.1667, 0.4235], ["Si", 1.0, 0.5, 0.3818], ["Si", 0.1667, 0.8333, 0.3818], ["Si", 0.0, 0.0, 0.3818], ["Si", 0.1667, 0.3333, 0.3818], ["Si", 0.3333, 0.6667, 0.3818], ["Si", 0.3333, 0.1667, 0.3818], ["Si", 0.5, 0.5, 0.3818], ["Si", 0.6667, 0.8333, 0.3818], ["Si", 0.5, 1.0, 0.3818], ["Si", 0.6667, 0.3333, 0.3818], ["Si", 0.8333, 0.6667, 0.3818], ["Si", 0.8333, 0.1667, 0.3818], ["C", 0.1667, 0.6667, 0.3679], ["C", 0.3333, 0.0, 0.3679], ["C", 0.1667, 0.1667, 0.3679], ["C", 0.3333, 0.5, 0.3679], ["C", 0.5, 0.8333, 0.3679], ["C", 0.5, 0.3333, 0.3679], ["C", 0.6667, 0.6667, 0.3679], ["C", 0.8333, 0.0, 0.3679], ["C", 0.6667, 0.1667, 0.3679], ["C", 0.8333, 0.5, 0.3679], ["C", 0.0, 0.8333, 0.3679], ["C", 0.0, 0.3333, 0.3679], ["H", 0.1667, 0.6667, 0.3443], ["H", 0.3333, 0.0, 0.3443], ["H", 0.1667, 0.1667, 0.3443], ["H", 0.3333, 0.5, 0.3443], ["H", 0.5, 0.8333, 0.3443], ["H", 0.5, 0.3333, 0.3443], ["H", 0.6667, 0.6667, 0.3443], ["H", 0.8333, 0.0, 0.3443], ["H", 0.6667, 0.1667, 0.3443], ["H", 0.8333, 0.5, 0.3443], ["H", 0.0, 0.8333, 0.3443], ["H", 0.0, 0.3333, 0.3443], ["Si", 0.9977, 0.4991, 0.9992], ["Si", 0.1651, 0.8294, 0.0013], ["Si", 0.9974, 0.9963, 0.9996], ["Si", 0.1653, 0.3298, 0.9978], ["Si", 0.3311, 0.6646, 0.0002], ["Si", 0.3325, 0.1605, 0.0007], ["Si", 0.4976, 0.4947, 0.9999], ["Si", 0.6612, 0.8271, 0.9997], ["Si", 0.5001, 0.9958, 0.0018], ["Si", 0.667, 0.3289, 0.0002], ["Si", 0.8293, 0.6648, 0.0012], ["Si", 0.8354, 0.1656, 0.9996], ["C", 0.1642, 0.6625, 0.0141], ["C", 0.3331, 0.9958, 0.0148], ["C", 0.1657, 0.1649, 0.0135], ["C", 0.3311, 0.4964, 0.0127], ["C", 0.4979, 0.8292, 0.0145], ["C", 0.4998, 0.3298, 0.0138], ["C", 0.6626, 0.6629, 0.0142], ["C", 0.8296, 0.9959, 0.013], ["C", 0.6676, 0.1636, 0.014], ["C", 0.8318, 0.4979, 0.0138], ["C", 0.998, 0.8306, 0.014], ["C", 0.0008, 0.3327, 0.0129], ["Si", 0.1661, 0.6656, 0.0555], ["Si", 0.3332, 0.9994, 0.0559], ["Si", 0.1664, 0.1669, 0.0551], ["Si", 0.3325, 0.4989, 0.055], ["Si", 0.4997, 0.8325, 0.0558], ["Si", 0.5001, 0.333, 0.0554], ["Si", 0.6658, 0.6661, 0.0556], ["Si", 0.8326, 0.9994, 0.055], ["Si", 0.6671, 0.1664, 0.0556], ["Si", 0.8333, 0.4996, 0.0554], ["Si", 0.9997, 0.8331, 0.0555], ["Si", 0.0006, 0.3334, 0.0549], ["C", 0.1667, 0.5, 0.0692], ["C", 0.3333, 0.8333, 0.0692], ["C", 0.1667, 1.0, 0.0692], ["C", 0.3333, 0.3333, 0.0692], ["C", 0.5, 0.6667, 0.0692], ["C", 0.5, 0.1667, 0.0692], ["C", 0.6667, 0.5, 0.0692], ["C", 0.8333, 0.8333, 0.0692], ["C", 0.6667, 1.0, 0.0692], ["C", 0.8333, 0.3333, 0.0692], ["C", 0.0, 0.6667, 0.0692], ["C", 0.0, 0.1667, 0.0692], ["Si", 0.1667, 0.5, 0.1109], ["Si", 0.3333, 0.8333, 0.1109], ["Si", 0.1667, 1.0, 0.1109], ["Si", 0.3333, 0.3333, 0.1109], ["Si", 0.5, 0.6667, 0.1109], ["Si", 0.5, 0.1667, 0.1109], ["Si", 0.6667, 0.5, 0.1109], ["Si", 0.8333, 0.8333, 0.1109], ["Si", 0.6667, 1.0, 0.1109], ["Si", 0.8333, 0.3333, 0.1109], ["Si", 0.0, 0.6667, 0.1109], ["Si", 0.0, 0.1667, 0.1109], ["C", 0.1667, 0.6667, 0.1248], ["C", 0.3333, 0.0, 0.1248], ["C", 0.1667, 0.1667, 0.1248], ["C", 0.3333, 0.5, 0.1248], ["C", 0.5, 0.8333, 0.1248], ["C", 0.5, 0.3333, 0.1248], ["C", 0.6667, 0.6667, 0.1248], ["C", 0.8333, 0.0, 0.1248], ["C", 0.6667, 0.1667, 0.1248], ["C", 0.8333, 0.5, 0.1248], ["C", 0.0, 0.8333, 0.1248], ["C", 0.0, 0.3333, 0.1248], ["Si", 0.1667, 0.6667, 0.1664], ["Si", 0.3333, 0.0, 0.1664], ["Si", 0.1667, 0.1667, 0.1664], ["Si", 0.3333, 0.5, 0.1664], ["Si", 0.5, 0.8333, 0.1664], ["Si", 0.5, 0.3333, 0.1664], ["Si", 0.6667, 0.6667, 0.1664], ["Si", 0.8333, 0.0, 0.1664], ["Si", 0.6667, 0.1667, 0.1664], ["Si", 0.8333, 0.5, 0.1664], ["Si", 0.0, 0.8333, 0.1664], ["Si", 0.0, 0.3333, 0.1664], ["C", 1.0, 0.5, 0.1801], ["C", 0.1667, 0.8333, 0.1801], ["C", 0.0, 0.0, 0.1801], ["C", 0.1667, 0.3333, 0.1801], ["C", 0.3333, 0.6667, 0.1801], ["C", 0.3333, 0.1667, 0.1801], ["C", 0.5, 0.5, 0.1801], ["C", 0.6667, 0.8333, 0.1801], ["C", 0.5, 1.0, 0.1801], ["C", 0.6667, 0.3333, 0.1801], ["C", 0.8333, 0.6667, 0.1801], ["C", 0.8333, 0.1667, 0.1801], ["Si", 1.0, 0.5, 0.2218], ["Si", 0.1667, 0.8333, 0.2218], ["Si", 0.0, 0.0, 0.2218], ["Si", 0.1667, 0.3333, 0.2218], ["Si", 0.3333, 0.6667, 0.2218], ["Si", 0.3333, 0.1667, 0.2218], ["Si", 0.5, 0.5, 0.2218], ["Si", 0.6667, 0.8333, 0.2218], ["Si", 0.5, 1.0, 0.2218], ["Si", 0.6667, 0.3333, 0.2218], ["Si", 0.8333, 0.6667, 0.2218], ["Si", 0.8333, 0.1667, 0.2218], ["C", 0.1667, 0.6667, 0.2357], ["C", 0.3333, 0.0, 0.2357], ["C", 0.1667, 0.1667, 0.2357], ["C", 0.3333, 0.5, 0.2357], ["C", 0.5, 0.8333, 0.2357], ["C", 0.5, 0.3333, 0.2357], ["C", 0.6667, 0.6667, 0.2357], ["C", 0.8333, 0.0, 0.2357], ["C", 0.6667, 0.1667, 0.2357], ["C", 0.8333, 0.5, 0.2357], ["C", 0.0, 0.8333, 0.2357], ["C", 0.0, 0.3333, 0.2357], ["H", 0.1667, 0.6667, 0.2593], ["H", 0.3333, 0.0, 0.2593], ["H", 0.1667, 0.1667, 0.2593], ["H", 0.3333, 0.5, 0.2593], ["H", 0.5, 0.8333, 0.2593], ["H", 0.5, 0.3333, 0.2593], ["H", 0.6667, 0.6667, 0.2593], ["H", 0.8333, 0.0, 0.2593], ["H", 0.6667, 0.1667, 0.2593], ["H", 0.8333, 0.5, 0.2593], ["H", 0.0, 0.8333, 0.2593], ["H", 0.0, 0.3333, 0.2593], ["Ga", 0.1451, 0.1438, 0.6634], ["O", 0.7192, 0.8615, 0.8484], ["Ga", 0.8437, 0.529, 0.9407], ["O", 0.9423, 0.3686, 0.7974], ["Ga", 0.504, 0.9488, 0.7697], ["O", 0.7743, 0.7908, 0.9083], ["N", 0.2645, 0.599, 0.7965], ["O", 0.9765, 0.8148, 0.8645], ["N", 0.1683, 0.6862, 0.8538], ["O", 0.9917, 0.6758, 0.9168], ["Sc", 0.5099, 0.321, 0.9365], ["O", 0.1589, 0.8269, 0.6392], ["Ga", 0.2824, 0.3176, 0.7399], ["O", 0.3173, 0.8353, 0.92], ["O", 0.4067, 0.5151, 0.7526], ["Ga", 0.4659, 0.106, 0.8263], ["Ga", 0.5254, 0.2035, 0.6571], ["Ga", 0.5438, 0.2622, 0.7644], ["N", 0.6681, 0.0057, 0.6884], ["Ga", 0.6635, 0.6603, 0.9386], ["N", 0.3461, 0.684, 0.6424], ["O", 0.9914, 0.6062, 0.7603], ["O", 0.9911, 0.9976, 0.8119], ["O", 0.5082, 0.0258, 0.6389], ["O", 0.1485, 0.0059, 0.6924], ["Ga", 0.4791, 0.8039, 0.9381], ["O", 0.8507, 0.1909, 0.6407], ["Ga", 0.01, 0.3581, 0.9385], ["O", 0.2012, 0.6051, 0.733], ["O", 0.9983, 0.9983, 0.9641], ["O", 0.351, 0.1945, 0.7534], ["N", 0.8697, 0.6695, 0.8146], ["Ga", 0.9876, 0.6565, 0.8471], ["Ga", 0.2253, 0.0056, 0.7666], ["O", 0.1745, 0.828, 0.9654], ["O", 0.68, 0.4984, 0.9203], ["Ga", 0.8402, 0.5458, 0.665], ["N", 0.5948, 0.932, 0.9063], ["O", 0.8432, 0.1771, 0.9632], ["N", 0.6159, 0.2819, 0.8048], ["Ga", 0.5026, 0.8651, 0.6636], ["O", 0.3376, 0.8649, 0.6853], ["O", 0.0169, 0.1855, 0.6868], ["N", 0.3289, 0.1535, 0.6444], ["Ga", 0.2633, 0.1371, 0.8854], ["N", 0.0327, 0.9023, 0.7524], ["N", 0.6486, 0.1276, 0.8561], ["Ga", 0.6767, 0.1672, 0.7111], ["N", 0.5417, 0.2162, 0.6971], ["O", 0.4891, 0.6384, 0.9183], ["N", 0.986, 0.0114, 0.6417], ["Ga", 0.3137, 0.4625, 0.9299], ["O", 0.1559, 0.4902, 0.683], ["Ga", 0.1192, 0.3912, 0.7881], ["O", 0.6396, 0.8063, 0.9636], ["O", 0.8142, 0.6614, 0.9651], ["Ga", 0.3251, 0.7453, 0.8275], ["O", 0.1803, 0.3333, 0.6403], ["Ga", 0.7065, 0.4742, 0.8199], ["Ga", 0.9652, 0.8287, 0.9047], ["Ga", 0.3858, 0.5278, 0.8216], ["O", 0.6184, 0.4429, 0.7463], ["O", 0.6729, 0.3234, 0.964], ["Sc", 0.3401, 0.5054, 0.6665], ["O", 0.3301, 0.6697, 0.9639], ["Ga", 0.1732, 0.1483, 0.8234], ["Sc", 0.6804, 0.1238, 0.9347], ["Ga", 0.1914, 0.6804, 0.7689], ["O", 0.498, 0.4886, 0.9633], ["O", 0.7741, 0.0595, 0.7977], ["N", 0.476, 0.931, 0.8134], ["N", 0.0998, 0.2591, 0.7564], ["Ga", 0.6662, 0.9904, 0.8313], ["O", 0.5527, 0.5249, 0.8083], ["Ga", 0.9885, 0.8404, 0.7091], ["Ga", 0.543, 0.3863, 0.7059], ["Ga", 0.9847, 0.3347, 0.6684], ["O", 0.302, 0.8818, 0.7636], ["O", 0.3551, 0.3646, 0.7014], ["O", 0.4925, 0.6806, 0.6941], ["Ga", 0.6768, 0.6906, 0.6639], ["O", 0.9836, 0.5007, 0.6415], ["Sc", 0.1763, 0.6777, 0.6675], ["Ga", 0.2672, 0.9734, 0.6677], ["O", 0.8287, 0.0443, 0.7378], ["Ga", 0.7652, 0.2273, 0.787], ["O", 0.8241, 0.6718, 0.6388], ["O", 0.7547, 0.7521, 0.7662], ["Ga", 0.163, 0.1426, 0.9461], ["N", 0.626, 0.1432, 0.7544], ["O", 0.6865, 0.3572, 0.6393], ["O", 0.2321, 0.3404, 0.8129], ["Ga", 0.918, 0.724, 0.7736], ["O", 0.5081, 0.521, 0.6404], ["N", 0.8856, 0.3317, 0.7085], ["Ga", 0.2326, 0.5873, 0.8766], ["O", 0.5049, 0.1406, 0.9178], ["O", 0.1441, 0.0051, 0.9149], ["Ga", 0.9735, 0.2255, 0.7246], ["Ga", 0.686, 0.887, 0.7167], ["O", 0.1527, 0.1687, 0.8617], ["O", 0.5343, 0.8201, 0.7465], ["Ga", 0.588, 0.5778, 0.768], ["Ga", 0.4973, 0.019, 0.8857], ["O", 0.8135, 0.4702, 0.8558], ["Ga", 0.3291, 0.9863, 0.9439], ["N", 0.9935, 0.5055, 0.9607], ["N", 0.6637, 0.8403, 0.6425], ["N", 0.172, 0.5075, 0.9136], ["Ga", 0.3898, 0.6491, 0.7287], ["O", 0.3321, 0.3005, 0.9132], ["O", 0.5025, 0.989, 0.965], ["N", 0.4149, 0.6504, 0.8559], ["O", 0.8422, 0.2969, 0.9105], ["N", 0.1599, 0.3212, 0.9582], ["Ga", 0.6018, 0.776, 0.8834], ["Ga", 0.8258, 0.0117, 0.6614], ["Ga", 0.8718, 0.8379, 0.8347], ["Sc", 0.9043, 0.9955, 0.7718], ["O", 0.8089, 0.8307, 0.6964], ["O", 0.6811, 0.5409, 0.6853], ["N", 0.332, 0.1488, 0.9631], ["Ga", 0.1511, 0.6696, 0.9361], ["Ga", 0.9929, 0.5314, 0.7215], ["O", 0.3728, 0.0691, 0.8652], ["Ga", 0.7839, 0.3022, 0.8721], ["O", 0.2842, 0.0738, 0.8071], ["N", 0.9885, 0.6636, 0.6942]]}, "structure_after_r2scan": {"lattice_angstrom": [[9.228, 5.328, 0.0], [-9.228, 5.328, 0.0], [0.0, 0.0, 45.401]], "sites_fractional": [["Si", 0.9991, 0.5029, 0.6037], ["Si", 0.1649, 0.8343, 0.6029], ["Si", 0.9965, 0.0031, 0.6047], ["Si", 0.1712, 0.3349, 0.6035], ["Si", 0.3371, 0.6724, 0.6048], ["Si", 0.3307, 0.1641, 0.605], ["Si", 0.5023, 0.5055, 0.6039], ["Si", 0.6663, 0.8366, 0.6041], ["Si", 0.5028, 0.0062, 0.6023], ["Si", 0.6724, 0.3421, 0.6026], ["Si", 0.834, 0.6728, 0.6023], ["Si", 0.8377, 0.1738, 0.6038], ["C", 0.1666, 0.6677, 0.5903], ["C", 0.3333, 0.0013, 0.5897], ["C", 0.1676, 0.1674, 0.5901], ["C", 0.3351, 0.5035, 0.59], ["C", 0.5015, 0.8384, 0.5897], ["C", 0.4996, 0.3348, 0.5911], ["C", 0.6672, 0.6705, 0.5894], ["C", 0.8316, 0.004, 0.5899], ["C", 0.6707, 0.1735, 0.5897], ["C", 0.8363, 0.5062, 0.5893], ["C", 0.0004, 0.8376, 0.5896], ["C", 0.004, 0.3383, 0.5904], ["Si", 0.1665, 0.6663, 0.5485], ["Si", 0.3329, 0.0002, 0.5482], ["Si", 0.167, 0.1665, 0.5486], ["Si", 0.3336, 0.5006, 0.5485], ["Si", 0.5003, 0.834, 0.5483], ["Si", 0.4992, 0.3332, 0.5487], ["Si", 0.6665, 0.6675, 0.5481], ["Si", 0.8327, 0.0005, 0.5485], ["Si", 0.6675, 0.1675, 0.5481], ["Si", 0.8341, 0.5012, 0.5478], ["Si", 1.0, 0.8343, 0.5482], ["Si", 0.001, 0.3343, 0.5484], ["C", 0.1667, 0.5, 0.5344], ["C", 0.3333, 0.8333, 0.5344], ["C", 0.1667, 1.0, 0.5344], ["C", 0.3333, 0.3333, 0.5344], ["C", 0.5, 0.6667, 0.5344], ["C", 0.5, 0.1667, 0.5344], ["C", 0.6667, 0.5, 0.5344], ["C", 0.8333, 0.8333, 0.5344], ["C", 0.6667, 1.0, 0.5344], ["C", 0.8333, 0.3333, 0.5344], ["C", 0.0, 0.6667, 0.5344], ["C", 0.0, 0.1667, 0.5344], ["Si", 0.1667, 0.5, 0.4927], ["Si", 0.3333, 0.8333, 0.4927], ["Si", 0.1667, 1.0, 0.4927], ["Si", 0.3333, 0.3333, 0.4927], ["Si", 0.5, 0.6667, 0.4927], ["Si", 0.5, 0.1667, 0.4927], ["Si", 0.6667, 0.5, 0.4927], ["Si", 0.8333, 0.8333, 0.4927], ["Si", 0.6667, 1.0, 0.4927], ["Si", 0.8333, 0.3333, 0.4927], ["Si", 0.0, 0.6667, 0.4927], ["Si", 0.0, 0.1667, 0.4927], ["C", 0.1667, 0.6667, 0.4788], ["C", 0.3333, 0.0, 0.4788], ["C", 0.1667, 0.1667, 0.4788], ["C", 0.3333, 0.5, 0.4788], ["C", 0.5, 0.8333, 0.4788], ["C", 0.5, 0.3333, 0.4788], ["C", 0.6667, 0.6667, 0.4788], ["C", 0.8333, 0.0, 0.4788], ["C", 0.6667, 0.1667, 0.4788], ["C", 0.8333, 0.5, 0.4788], ["C", 0.0, 0.8333, 0.4788], ["C", 0.0, 0.3333, 0.4788], ["Si", 0.1667, 0.6667, 0.4372], ["Si", 0.3333, 0.0, 0.4372], ["Si", 0.1667, 0.1667, 0.4372], ["Si", 0.3333, 0.5, 0.4372], ["Si", 0.5, 0.8333, 0.4372], ["Si", 0.5, 0.3333, 0.4372], ["Si", 0.6667, 0.6667, 0.4372], ["Si", 0.8333, 0.0, 0.4372], ["Si", 0.6667, 0.1667, 0.4372], ["Si", 0.8333, 0.5, 0.4372], ["Si", 0.0, 0.8333, 0.4372], ["Si", 0.0, 0.3333, 0.4372], ["C", 1.0, 0.5, 0.4235], ["C", 0.1667, 0.8333, 0.4235], ["C", 0.0, 0.0, 0.4235], ["C", 0.1667, 0.3333, 0.4235], ["C", 0.3333, 0.6667, 0.4235], ["C", 0.3333, 0.1667, 0.4235], ["C", 0.5, 0.5, 0.4235], ["C", 0.6667, 0.8333, 0.4235], ["C", 0.5, 1.0, 0.4235], ["C", 0.6667, 0.3333, 0.4235], ["C", 0.8333, 0.6667, 0.4235], ["C", 0.8333, 0.1667, 0.4235], ["Si", 1.0, 0.5, 0.3818], ["Si", 0.1667, 0.8333, 0.3818], ["Si", 0.0, 0.0, 0.3818], ["Si", 0.1667, 0.3333, 0.3818], ["Si", 0.3333, 0.6667, 0.3818], ["Si", 0.3333, 0.1667, 0.3818], ["Si", 0.5, 0.5, 0.3818], ["Si", 0.6667, 0.8333, 0.3818], ["Si", 0.5, 1.0, 0.3818], ["Si", 0.6667, 0.3333, 0.3818], ["Si", 0.8333, 0.6667, 0.3818], ["Si", 0.8333, 0.1667, 0.3818], ["C", 0.1667, 0.6667, 0.3679], ["C", 0.3333, 0.0, 0.3679], ["C", 0.1667, 0.1667, 0.3679], ["C", 0.3333, 0.5, 0.3679], ["C", 0.5, 0.8333, 0.3679], ["C", 0.5, 0.3333, 0.3679], ["C", 0.6667, 0.6667, 0.3679], ["C", 0.8333, 0.0, 0.3679], ["C", 0.6667, 0.1667, 0.3679], ["C", 0.8333, 0.5, 0.3679], ["C", 0.0, 0.8333, 0.3679], ["C", 0.0, 0.3333, 0.3679], ["H", 0.1667, 0.6667, 0.3443], ["H", 0.3333, 0.0, 0.3443], ["H", 0.1667, 0.1667, 0.3443], ["H", 0.3333, 0.5, 0.3443], ["H", 0.5, 0.8333, 0.3443], ["H", 0.5, 0.3333, 0.3443], ["H", 0.6667, 0.6667, 0.3443], ["H", 0.8333, 0.0, 0.3443], ["H", 0.6667, 0.1667, 0.3443], ["H", 0.8333, 0.5, 0.3443], ["H", 0.0, 0.8333, 0.3443], ["H", 0.0, 0.3333, 0.3443], ["Si", 0.9975, 0.4983, 0.9991], ["Si", 0.1649, 0.8285, 0.0012], ["Si", 0.9966, 0.995, 0.9996], ["Si", 0.1651, 0.3287, 0.9978], ["Si", 0.3311, 0.6642, 0.0001], ["Si", 0.3322, 0.1595, 0.0005], ["Si", 0.4978, 0.4944, 0.9998], ["Si", 0.6613, 0.8264, 0.9997], ["Si", 0.5, 0.9949, 0.0017], ["Si", 0.6667, 0.3279, 0.0001], ["Si", 0.8294, 0.6642, 0.0011], ["Si", 0.8353, 0.1646, 0.9997], ["C", 0.1643, 0.6619, 0.014], ["C", 0.3331, 0.9952, 0.0147], ["C", 0.1655, 0.1639, 0.0133], ["C", 0.3312, 0.4961, 0.0125], ["C", 0.4979, 0.8286, 0.0144], ["C", 0.4995, 0.3291, 0.0135], ["C", 0.6629, 0.6624, 0.0141], ["C", 0.8296, 0.9951, 0.013], ["C", 0.6674, 0.1628, 0.0139], ["C", 0.8315, 0.4972, 0.0136], ["C", 0.998, 0.8297, 0.0139], ["C", 0.0008, 0.3321, 0.0128], ["Si", 0.166, 0.6654, 0.0555], ["Si", 0.3333, 0.9992, 0.0559], ["Si", 0.1664, 0.1667, 0.055], ["Si", 0.3325, 0.4988, 0.0549], ["Si", 0.4996, 0.8323, 0.0557], ["Si", 0.5, 0.3328, 0.0553], ["Si", 0.6657, 0.6659, 0.0555], ["Si", 0.8324, 0.999, 0.055], ["Si", 0.667, 0.1661, 0.0555], ["Si", 0.8331, 0.4995, 0.0553], ["Si", 0.9996, 0.8329, 0.0555], ["Si", 0.0006, 0.3333, 0.0549], ["C", 0.1667, 0.5, 0.0692], ["C", 0.3333, 0.8333, 0.0692], ["C", 0.1667, 1.0, 0.0692], ["C", 0.3333, 0.3333, 0.0692], ["C", 0.5, 0.6667, 0.0692], ["C", 0.5, 0.1667, 0.0692], ["C", 0.6667, 0.5, 0.0692], ["C", 0.8333, 0.8333, 0.0692], ["C", 0.6667, 1.0, 0.0692], ["C", 0.8333, 0.3333, 0.0692], ["C", 0.0, 0.6667, 0.0692], ["C", 0.0, 0.1667, 0.0692], ["Si", 0.1667, 0.5, 0.1109], ["Si", 0.3333, 0.8333, 0.1109], ["Si", 0.1667, 1.0, 0.1109], ["Si", 0.3333, 0.3333, 0.1109], ["Si", 0.5, 0.6667, 0.1109], ["Si", 0.5, 0.1667, 0.1109], ["Si", 0.6667, 0.5, 0.1109], ["Si", 0.8333, 0.8333, 0.1109], ["Si", 0.6667, 1.0, 0.1109], ["Si", 0.8333, 0.3333, 0.1109], ["Si", 0.0, 0.6667, 0.1109], ["Si", 0.0, 0.1667, 0.1109], ["C", 0.1667, 0.6667, 0.1248], ["C", 0.3333, 0.0, 0.1248], ["C", 0.1667, 0.1667, 0.1248], ["C", 0.3333, 0.5, 0.1248], ["C", 0.5, 0.8333, 0.1248], ["C", 0.5, 0.3333, 0.1248], ["C", 0.6667, 0.6667, 0.1248], ["C", 0.8333, 0.0, 0.1248], ["C", 0.6667, 0.1667, 0.1248], ["C", 0.8333, 0.5, 0.1248], ["C", 0.0, 0.8333, 0.1248], ["C", 0.0, 0.3333, 0.1248], ["Si", 0.1667, 0.6667, 0.1664], ["Si", 0.3333, 0.0, 0.1664], ["Si", 0.1667, 0.1667, 0.1664], ["Si", 0.3333, 0.5, 0.1664], ["Si", 0.5, 0.8333, 0.1664], ["Si", 0.5, 0.3333, 0.1664], ["Si", 0.6667, 0.6667, 0.1664], ["Si", 0.8333, 0.0, 0.1664], ["Si", 0.6667, 0.1667, 0.1664], ["Si", 0.8333, 0.5, 0.1664], ["Si", 0.0, 0.8333, 0.1664], ["Si", 0.0, 0.3333, 0.1664], ["C", 1.0, 0.5, 0.1801], ["C", 0.1667, 0.8333, 0.1801], ["C", 0.0, 0.0, 0.1801], ["C", 0.1667, 0.3333, 0.1801], ["C", 0.3333, 0.6667, 0.1801], ["C", 0.3333, 0.1667, 0.1801], ["C", 0.5, 0.5, 0.1801], ["C", 0.6667, 0.8333, 0.1801], ["C", 0.5, 1.0, 0.1801], ["C", 0.6667, 0.3333, 0.1801], ["C", 0.8333, 0.6667, 0.1801], ["C", 0.8333, 0.1667, 0.1801], ["Si", 1.0, 0.5, 0.2218], ["Si", 0.1667, 0.8333, 0.2218], ["Si", 0.0, 0.0, 0.2218], ["Si", 0.1667, 0.3333, 0.2218], ["Si", 0.3333, 0.6667, 0.2218], ["Si", 0.3333, 0.1667, 0.2218], ["Si", 0.5, 0.5, 0.2218], ["Si", 0.6667, 0.8333, 0.2218], ["Si", 0.5, 1.0, 0.2218], ["Si", 0.6667, 0.3333, 0.2218], ["Si", 0.8333, 0.6667, 0.2218], ["Si", 0.8333, 0.1667, 0.2218], ["C", 0.1667, 0.6667, 0.2357], ["C", 0.3333, 0.0, 0.2357], ["C", 0.1667, 0.1667, 0.2357], ["C", 0.3333, 0.5, 0.2357], ["C", 0.5, 0.8333, 0.2357], ["C", 0.5, 0.3333, 0.2357], ["C", 0.6667, 0.6667, 0.2357], ["C", 0.8333, 0.0, 0.2357], ["C", 0.6667, 0.1667, 0.2357], ["C", 0.8333, 0.5, 0.2357], ["C", 0.0, 0.8333, 0.2357], ["C", 0.0, 0.3333, 0.2357], ["H", 0.1667, 0.6667, 0.2593], ["H", 0.3333, 0.0, 0.2593], ["H", 0.1667, 0.1667, 0.2593], ["H", 0.3333, 0.5, 0.2593], ["H", 0.5, 0.8333, 0.2593], ["H", 0.5, 0.3333, 0.2593], ["H", 0.6667, 0.6667, 0.2593], ["H", 0.8333, 0.0, 0.2593], ["H", 0.6667, 0.1667, 0.2593], ["H", 0.8333, 0.5, 0.2593], ["H", 0.0, 0.8333, 0.2593], ["H", 0.0, 0.3333, 0.2593], ["Ga", 0.1455, 0.1411, 0.6632], ["O", 0.7215, 0.8592, 0.8485], ["Ga", 0.8458, 0.5293, 0.9406], ["O", 0.9455, 0.3614, 0.7974], ["Ga", 0.507, 0.9458, 0.7699], ["O", 0.7753, 0.7882, 0.9082], ["N", 0.2691, 0.5952, 0.7961], ["O", 0.977, 0.8113, 0.8647], ["N", 0.167, 0.6787, 0.8528], ["O", 0.9935, 0.6742, 0.9165], ["Sc", 0.5101, 0.3203, 0.9363], ["O", 0.1588, 0.8248, 0.639], ["Ga", 0.2851, 0.314, 0.7397], ["O", 0.3178, 0.8363, 0.9197], ["O", 0.4107, 0.5117, 0.7522], ["Ga", 0.4688, 0.1029, 0.8264], ["Ga", 0.5258, 0.2001, 0.6569], ["Ga", 0.5445, 0.2566, 0.7642], ["N", 0.6702, 0.0038, 0.6882], ["Ga", 0.664, 0.6593, 0.9389], ["N", 0.347, 0.6817, 0.6422], ["O", 0.9939, 0.6024, 0.7603], ["O", 0.9932, 0.9934, 0.8116], ["O", 0.5103, 0.024, 0.6388], ["O", 0.147, 0.0011, 0.6921], ["Ga", 0.4806, 0.8032, 0.9382], ["O", 0.8508, 0.1885, 0.6406], ["Ga", 0.0113, 0.3573, 0.9386], ["O", 0.2047, 0.6032, 0.7327], ["O", 0.9969, 0.9966, 0.9641], ["O", 0.352, 0.1891, 0.7528], ["N", 0.872, 0.6665, 0.8147], ["Ga", 0.9865, 0.6521, 0.8477], ["Ga", 0.2264, 0.001, 0.7665], ["O", 0.1744, 0.8271, 0.9652], ["O", 0.6814, 0.4973, 0.9202], ["Ga", 0.8398, 0.5426, 0.6647], ["N", 0.5956, 0.9314, 0.9063], ["O", 0.8435, 0.1761, 0.9633], ["N", 0.6188, 0.2787, 0.8044], ["Ga", 0.5034, 0.8615, 0.6634], ["O", 0.3382, 0.8634, 0.6848], ["O", 0.02, 0.1847, 0.6867], ["N", 0.3289, 0.1504, 0.6444], ["Ga", 0.2632, 0.1358, 0.8854], ["N", 0.0344, 0.8973, 0.7522], ["N", 0.6468, 0.1244, 0.8559], ["Ga", 0.6788, 0.1648, 0.7108], ["N", 0.5441, 0.2141, 0.6968], ["O", 0.4901, 0.6372, 0.9183], ["N", 0.9864, 0.0102, 0.6415], ["Ga", 0.3141, 0.4609, 0.9298], ["O", 0.1562, 0.4887, 0.6825], ["Ga", 0.123, 0.3862, 0.7881], ["O", 0.6392, 0.805, 0.9635], ["O", 0.8148, 0.6601, 0.9649], ["Ga", 0.3274, 0.7415, 0.8272], ["O", 0.1805, 0.3318, 0.64], ["Ga", 0.708, 0.4705, 0.8199], ["Ga", 0.9666, 0.8271, 0.9049], ["Ga", 0.3879, 0.5244, 0.822], ["O", 0.6203, 0.4379, 0.7463], ["O", 0.6718, 0.3201, 0.9637], ["Sc", 0.3403, 0.5026, 0.6661], ["O", 0.329, 0.6695, 0.9636], ["Ga", 0.1749, 0.1434, 0.8233], ["Sc", 0.6811, 0.1255, 0.9354], ["Ga", 0.1937, 0.6761, 0.7688], ["O", 0.4982, 0.4873, 0.9631], ["O", 0.7725, 0.0524, 0.7974], ["N", 0.478, 0.9274, 0.8134], ["N", 0.1036, 0.258, 0.7561], ["Ga", 0.6676, 0.9874, 0.8316], ["O", 0.5549, 0.5213, 0.8086], ["Ga", 0.9886, 0.8356, 0.7089], ["Ga", 0.5442, 0.3831, 0.7058], ["Ga", 0.9857, 0.3315, 0.6682], ["O", 0.3041, 0.8775, 0.7638], ["O", 0.3566, 0.3614, 0.7011], ["O", 0.4922, 0.6798, 0.6937], ["Ga", 0.6771, 0.6874, 0.6633], ["O", 0.9836, 0.4992, 0.6412], ["Sc", 0.1768, 0.6754, 0.6669], ["Ga", 0.2667, 0.9708, 0.6674], ["O", 0.8333, 0.0409, 0.7376], ["Ga", 0.7672, 0.2229, 0.787], ["O", 0.8242, 0.6695, 0.6387], ["O", 0.7564, 0.7463, 0.7662], ["Ga", 0.1612, 0.1399, 0.9463], ["N", 0.6282, 0.1396, 0.7541], ["O", 0.686, 0.3546, 0.6392], ["O", 0.2368, 0.3366, 0.813], ["Ga", 0.9215, 0.7206, 0.7737], ["O", 0.5073, 0.5194, 0.6401], ["N", 0.8874, 0.3281, 0.7083], ["Ga", 0.2338, 0.5861, 0.8766], ["O", 0.5078, 0.142, 0.9175], ["O", 0.1424, 0.0049, 0.9148], ["Ga", 0.9764, 0.2232, 0.7245], ["Ga", 0.6884, 0.8851, 0.7163], ["O", 0.1504, 0.1635, 0.8615], ["O", 0.5377, 0.8176, 0.7465], ["Ga", 0.5899, 0.5719, 0.7681], ["Ga", 0.4961, 0.0164, 0.8861], ["O", 0.8121, 0.4655, 0.8559], ["Ga", 0.33, 0.9853, 0.9443], ["N", 0.9939, 0.5041, 0.9604], ["N", 0.6638, 0.8372, 0.6424], ["N", 0.1731, 0.5068, 0.9135], ["Ga", 0.3933, 0.6467, 0.7288], ["O", 0.3351, 0.3016, 0.9122], ["O", 0.5021, 0.988, 0.9648], ["N", 0.4171, 0.6495, 0.8559], ["O", 0.8435, 0.2938, 0.9105], ["N", 0.161, 0.3197, 0.9579], ["Ga", 0.6062, 0.7776, 0.8839], ["Ga", 0.826, 0.0091, 0.6609], ["Ga", 0.874, 0.8351, 0.8348], ["Sc", 0.9003, 0.9855, 0.7717], ["O", 0.8098, 0.8271, 0.6962], ["O", 0.6797, 0.537, 0.6849], ["N", 0.3307, 0.1474, 0.9627], ["Ga", 0.1532, 0.6686, 0.9364], ["Ga", 0.9958, 0.5284, 0.7212], ["O", 0.3727, 0.0679, 0.8652], ["Ga", 0.7824, 0.2974, 0.8724], ["O", 0.2868, 0.0703, 0.8069], ["N", 0.9878, 0.659, 0.694]]}, "definitions": "The barrier for holes is the channel's valence edge less the insulator's, and that for electrons is the insulator's conduction edge less the channel's. By our own rule, the glass's valence edge passes over one filled level for every 20 anions, which in oxides usually puts it 0.2 to 0.7 eV under the highest, and with nitrogen can put it further. Its conduction edge passes over up to as many empty levels that are spread over fewer than ten atoms.", "run_times": ["r²SCAN and HSE06 on the channel's crystal (8 atoms): 8 s on 16 vCPUs (Intel Xeon).", "melt, quench and vibrations of the glass with PET-MAD, 6 runs (129 atoms): 952 to 2,418 s each on 4 vCPUs (AMD EPYC, Intel Xeon).", "r²SCAN relaxation of the glass in the DFT code, 6 runs (129 atoms): 241 to 746 s each on 16 vCPUs (AMD EPYC, Intel Xeon).", "levels of the glass in the DFT code, once with HSE06 and twice with dielectric-dependent PBE0, 6 runs (129 atoms): 669 to 1,073 s each on 16 vCPUs (AMD EPYC, Intel Xeon).", "melt and quench of the insulator on the channel with PET-MAD, 10 runs (296 atoms): 931 to 2,031 s each on 16 vCPUs (AMD EPYC, Intel Xeon).", "r²SCAN relaxation of the stack in the DFT code, 10 runs (392 atoms): 174 to 614 s each on 16 vCPUs (AMD EPYC, Intel Xeon)."]}